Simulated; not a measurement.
{"formula": "Ni3Rh2Ga8", "space_group": "Cmmm", "property": "orbital make-up of the electronic states", "method": {"name": "r²SCAN, with Löwdin's projections of the states", "program": "our DFT code", "known_error": "In our tests on 61 crystals, our DFT code and VASP agreed within 0.05 eV on a centre and 1 point on a share nine times in ten, but another choice of orbitals often changes a share by 10 to 60% of itself, and typically moves a centre by 0.1 eV, or by 0.3 for an early metal's d and 0.7 for a metal's p."}, "notes": ["Our DFT code projects the states on free atoms' orbitals, made orthogonal by Löwdin's method, and our own script averages over energy, so counts and shares are approximate.", "A shell's centre is the mean energy of the middle 80% of its filled states, over all its element's atoms, and its marks are the means around their 10% and 90% points. Its count includes its share of the bonds, so a formally empty shell has one too.", "Energies are from the Fermi level, and states are counted down to −12 eV, or −17 for Ga 4s and Ga 4p. A shell may have gaps between its marks, so its centre is a mean and needn't be a level. Weight in a distant band can pull a mark far out, and the centre too.", "Densities of states are of both spins, and are converged to about 5%, except beside narrow peaks and in dips. Those at the Fermi level are averaged over about 0.1 eV, so beside a steep edge they take in its tail.", "The rest of the states lies in shells that aren't named, such as most elements' outer s, or in no orbital, as between the atoms. Most metals' empty p shells aren't projected on, so their neighbours' counts and shares take in part of that weight."], "values": {"filled_shells": {"Ni 3d": {"electrons_per_atom": 8.9, "centre_eV": -2.32, "lower_mark_eV": -3.9, "upper_mark_eV": -1.3}, "Rh 4d": {"electrons_per_atom": 8.4, "centre_eV": -3.02, "lower_mark_eV": -5.3, "upper_mark_eV": -1.3}, "Ga 4s": {"electrons_per_atom": 1.1, "centre_eV": -7.18, "lower_mark_eV": -10.1, "upper_mark_eV": -3.4}, "Ga 4p": {"electrons_per_atom": 2.1, "centre_eV": -4.13, "lower_mark_eV": -8.7, "upper_mark_eV": -0.9}}, "states_at_the_fermi_level_per_eV_per_atom": 0.43, "mean_states_per_eV_per_atom_in_ranges_from_the_fermi_level": {"−1.5 to 0 eV": 0.45, "−0.3 to 0 eV": 0.37, "0 to 0.3 eV": 0.42, "0 to 1.5 eV": 0.35}, "shares_at_the_fermi_level_percent": {"Ga 4p": 41, "Ni 3d": 27, "Rh 4d": 18, "Ga 4s": 8, "the rest": 5}, "states_at_the_fermi_level_per_eV_per_atom_of_its_element": {"Ni 3d": 0.51, "Rh 4d": 0.52, "Ga 4s": 0.055, "Ga 4p": 0.29}}, "structure": {"cell": {"a": 8.063, "b": 11.625, "c": 4.079}, "sites": [["Ni", "2a", 0, 0, 0], ["Ni", "4h", 0.242, 0, 0.5], ["Rh", "4i", 0, 0.2433, 0], ["Ga", "4j", 0, 0.1273, 0.5], ["Ga", "4j", 0, 0.3819, 0.5], ["Ga", "8p", 0.2372, 0.3791, 0]], "relaxed_in": "r²SCAN", "starting_structure": "a calculated one from the Alexandria database"}, "ground_state": {"method": "r²SCAN", "program": "our DFT code", "energy_above_hull_meV_per_atom": 79, "magnetic_order": "none"}, "notes_on_the_results": {"notes": ["Within 1.5 eV of the Fermi level the density of states, per eV and atom and averaged over about 0.1 eV, is highest (0.65) at −1.35 eV. Within 1.5 eV of the Fermi level it is lowest (0.25) at the upper end of that range."]}, "run_times": {"this_property": ["Our DFT code, r²SCAN single point with density of states (13 atoms, 324 k-points, 1,600-point k-mesh for the density of states): 52 s on 16 vCPUs (Intel Xeon)."]}}